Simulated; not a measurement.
{"subject": "A step of wet etching: the Si–O bond of Si(NH₂)₃–OSiH₃, attacked in water by HF, with 3 further water molecules", "context": "The cluster is a free molecule that stands for one site of silicon oxynitride, with no lattice to hold it. The etchant is met in dilute HF. Clusters and etchants are crossed systematically, so this needn't be a workable etch, and one step's rate isn't a film's etch rate.", "cluster_smiles": "N[Si:1](N)(N)[O:2][SiH3]", "etchant_smiles": "[FH:3]", "numbered_atoms": "1 is the centre, 2 leaves it, and 3 or an atom like it attacks. Protons on N, O, S and halogens are free to move, so the names are of the starting forms.", "total_charge": 0, "method": {"search": "A learned potential (OrbMol-v2), with a correction for the solvent that we fitted to DFT, searched at random for the complexes, intermediates and saddles, with protons passing directly or by way of the other molecules. It kept only paths on which the named etchant breaks the named bond, though a water may bind the centre too, and which leave the cluster's other bonds whole. So an attack by another of the molecules, on another bond or on a capping group may be faster. Most of that search ran on a quicker network that we taught to copy the potential, which then refined the lowest. All structures are closed shells, so no path by way of radicals, or of the solid's own electrons and holes, was searched.", "structures_and_vibrations": "B3LYP-D4 in PySCF, in a C-PCM continuum of water with SMD's radii (but at least 2 Å for metals), then converged the lowest candidates, followed each saddle downhill to both its ends by relaxations in short steps, and gave the vibrations, by differences of its forces. Its basis is def2-SVP on H to F, and def2-TZVP on heavier atoms without the main groups' f functions, with diffuse functions on N, chalcogens and halogens. Every structure, vibration and energy here is from DFT or beyond. ", "energies": "Final energies are single points by PySCF, in the def2-TZVPD basis with density fitting, in SMD's continuum of water at 25 °C, with SMD18's radii for Br and I and at least 2 Å for each metal. Elements past Kr have def2's scalar-relativistic core potentials, and there is no other relativity, no spin–orbit coupling and no counterpoise correction. The second continuum is C-PCM, with 1.2 times the van der Waals radii (1.32 Å for H, and at least 2.4 Å for metals) and no surface tensions. The values in a vacuum are on the same structures. There most ions with two or more negative charges don't bind their last electrons, which only the basis holds in. CCSD(T) is a composite estimate of its basis limit in a vacuum, with ωB97M-V's solvation energy added: Hartree–Fock in quadruple zeta, MP2's correlation extrapolated from triple and quadruple zeta (both by PySCF), and Psi4's DLPNO-CCSD(T) less its local MP2 in triple zeta, with its normal cut-offs, but for a tight one on pairs and looser ones on triples. The bases are jun-cc-pV(n+d)Z for H, B to F and Al to Cl, cc-pwCVnZ for the d block, and aug-cc-pwCVnZ less its highest diffuse shell for the heavier p block, with core potentials from Cu on. The d block's outer cores and the heavier p block's d shells are correlated, and other cores are frozen. On 14 small reactions of ours, the local approximation was 0.014 eV (0.6% of their mean size) from canonical CCSD(T) on average, and at most 0.04 eV (3%), and bound every complex a little too weakly.", "charges_and_bond_orders": "Charges, Wiberg's bond orders (both in intrinsic atomic orbitals) and frontier levels are ωB97M-V's in SMD. Atoms are numbered by their lines in that point's own structure, and angles are in degrees.", "free_energies": "A free energy adds to each method's energy the zero-point and thermal terms of a rigid rotor and harmonic oscillator, with Grimme's free-rotor entropy for soft modes, at 1 mol/L. Each state is the lowest arrangement that was found for it, with no symmetry number or entropy of conformers, so values are for one bond. Changes of conformer and of hydrogen bonds, the moves of protons away from an intermediate's centre or within the reactants' and products' complexes, and a metal's uptake of water are all taken to be fast.", "barriers_and_rates": "The barrier is the largest rise in free energy along the path, from the separate reactants, their complex, or any intermediate that is reached before that rise's top. B3LYP-D4, with estimated thermal terms, judges which minima off the path are so reached. But where such a minimum seemed deep enough to raise the barrier, and its way in lay within about 30 kJ/mol of that top, ωB97M-V at 25 °C settles it for all methods. Every method's barrier is along the path that is lowest by ωB97M-V, which needn't be its own lowest. Rates are Eyring's, with no tunnelling or recrossing. The continuum is that of pure water at 25 °C at every temperature, which is a rough stand-in for a hot or concentrated bath, and its own entropy is counted in the energy. Bringing molecules together costs a gas's entropy here, so a barrier from the separate reactants probably grows too fast with temperature, by roughly 15 kJ/mol in 100 K, and these rates give no reliable activation energy."}, "known_errors": "These calculations missed their check against measurements, in every method. On 31 measured rates of molecules in water, ωB97M-V's barriers are 13 kJ/mol (17%) off on average, which is over a hundredfold in rate. It orders 49 of 53 clearly different pairs of molecules' rates rightly, but its differences are about as far off as the measured ones are large. Against 19 etch rates of Si, Ge and their compounds, each taken as one site's barrier, it's 27 kJ/mol (30%) off, and orders only 16 of 21 clear pairs rightly, so it doesn't predict selectivities. Its 22 activation energies are 30 kJ/mol (51%) too low on average. No molecule tested an oxidation, fluoride's attack on Si, or any bond of Si or Ge but Si–O, and nothing tested HfO₂, ZrO₂, a low-k film or any III–V compound but AlN. For Si–O bonds, ωB97M-V's barriers are 13 kJ/mol (19%) too high on average for four methylsiloxanes with H₃O⁺ and OH⁻, but 30 (30%) too low against six etch rates of silica. In our own tests, three new searches in place of the one, with an earlier and less thorough way of following them up, moved 102 barriers by 4 kJ/mol (6%) on average, 13 of them by over 10, and by at most 26. Converging and vibrating the structures again in a triple-zeta basis on every atom moved 21 smaller cases' barriers by 1.2 kJ/mol (1.4%) on average, and by at most 4. The forces leave out the grid's response. Adding it, on a finer grid, moved 34 structures' free energies by 0.3 kJ/mol on average (0.4% of a typical barrier), and by at most 3.", "separate_reactants": {"about": "The zero of every level is the cluster alone at 1 mol/L, and the etchant together with its waters at 1 mol/L, each in the continuum.", "cluster": {"centre": "Si2", "centre's_charge": 1.79, "centre's_neighbours": [{"atoms": "Si2–O5", "group": "O(Si), which leaves", "length_ang": 1.659, "bond_order": 0.67, "charge": -1.03, "hydrogen_bonds_accepted": 0}, {"atoms": "Si2–N1", "group": "NH₂", "length_ang": 1.719, "bond_order": 0.79, "charge": -1.06, "hydrogen_bonds_accepted": 0, "angle_from_the_leaving_atom": 104}, {"atoms": "Si2–N3", "group": "NH₂", "length_ang": 1.704, "bond_order": 0.83, "charge": -1.06, "hydrogen_bonds_accepted": 0, "angle_from_the_leaving_atom": 118}, {"atoms": "Si2–N4", "group": "NH₂", "length_ang": 1.715, "bond_order": 0.81, "charge": -1.06, "hydrogen_bonds_accepted": 0, "angle_from_the_leaving_atom": 103}], "highest_filled_eV": -9.337, "lowest_empty_eV": 0.83}, "etchant_with_its_waters": {"molecules": "HF + 3 H₂O", "highest_filled_eV": -11.694}}, "mechanism": "associative: the centre takes a new group, and the bond breaks afterwards", "lowest_path_found": [{"point": "the reactants' complex", "molecules": "Si₂H₁₀N₃O⁺ + F⁻ + 3 H₂O", "free_energy_at_25_C_kJ_per_mol": {"ωB97M-V": 6.4, "PBE0-D3(BJ)": 0.3, "r²SCAN-D4": 0.2, "LC-ωPBE-D3(BJ)": 0.5, "CCSD(T)": 11.1, "ωB97M-V in C-PCM": 14.3}, "energy_without_thermal_terms_by_ωB97M-V_kJ_per_mol": -52.9, "centre": "Si2", "centre's_charge": 1.84, "centre's_neighbours": [{"atoms": "Si2–O5", "group": "O(Si), which leaves", "length_ang": 1.62, "bond_order": 0.75, "charge": -1.01, "hydrogen_bonds_accepted": 0}, {"atoms": "Si2–N1", "group": "NH₂", "length_ang": 1.682, "bond_order": 0.88, "charge": -1.05, "hydrogen_bonds_accepted": 0, "angle_from_the_leaving_atom": 110}, {"atoms": "Si2–N3", "group": "NH₂", "length_ang": 1.698, "bond_order": 0.85, "charge": -1.03, "hydrogen_bonds_accepted": 1, "angle_from_the_leaving_atom": 118}, {"atoms": "Si2–N4", "group": "NH₃", "length_ang": 1.82, "bond_order": 0.56, "charge": -0.82, "hydrogen_bonds_accepted": 0, "angle_from_the_leaving_atom": 103}]}, {"point": "saddle 1", "what": "Between the two ends of its descents, Si2–O10 forms and H21 moves from O10 to F7.", "unstable_mode_per_cm": "88i", "that_mode_mostly_changes": ["Si2–O10"], "free_energy_at_25_C_kJ_per_mol": {"ωB97M-V": 30.6, "PBE0-D3(BJ)": 29.9, "r²SCAN-D4": 25.3, "LC-ωPBE-D3(BJ)": 27.7, "CCSD(T)": 38.5, "ωB97M-V in C-PCM": 37.0}, "energy_without_thermal_terms_by_ωB97M-V_kJ_per_mol": -44.4, "centre": "Si2", "centre's_charge": 1.78, "centre's_neighbours": [{"atoms": "Si2–O5", "group": "O(Si), which leaves", "length_ang": 1.671, "bond_order": 0.65, "charge": -1.02, "hydrogen_bonds_accepted": 0}, {"atoms": "Si2–N1", "group": "NH₂", "length_ang": 1.724, "bond_order": 0.8, "charge": -1.01, "hydrogen_bonds_accepted": 1, "angle_from_the_leaving_atom": 100}, {"atoms": "Si2–N3", "group": "NH₂", "length_ang": 1.694, "bond_order": 0.87, "charge": -1.03, "hydrogen_bonds_accepted": 0, "angle_from_the_leaving_atom": 99}, {"atoms": "Si2–N4", "group": "NH₃", "length_ang": 1.856, "bond_order": 0.54, "charge": -0.79, "hydrogen_bonds_accepted": 0, "angle_from_the_leaving_atom": 95}, {"atoms": "Si2–O10", "group": "OH₂", "length_ang": 2.221, "bond_order": 0.24, "charge": -0.76, "hydrogen_bonds_accepted": 0, "angle_from_the_leaving_atom": 174}], "other_changing_bonds": [{"atoms": "F7–H21", "length_ang": 1.499, "bond_order": 0.17}]}, {"point": "intermediate 1", "what": "an adduct", "molecules": "Si₂H₁₁N₃O₂ + HF + 2 H₂O", "free_energy_at_25_C_kJ_per_mol": {"ωB97M-V": -7.5, "PBE0-D3(BJ)": -10.0, "r²SCAN-D4": -14.6, "LC-ωPBE-D3(BJ)": -12.6, "CCSD(T)": -4.8, "ωB97M-V in C-PCM": -8.1}, "energy_without_thermal_terms_by_ωB97M-V_kJ_per_mol": -72.6, "centre": "Si2", "centre's_charge": 1.76, "centre's_neighbours": [{"atoms": "Si2–O5", "group": "O(Si), which leaves", "length_ang": 1.677, "bond_order": 0.64, "charge": -1.03, "hydrogen_bonds_accepted": 0}, {"atoms": "Si2–N1", "group": "NH₂", "length_ang": 1.754, "bond_order": 0.73, "charge": -1.0, "hydrogen_bonds_accepted": 1, "angle_from_the_leaving_atom": 112}, {"atoms": "Si2–N3", "group": "NH₂", "length_ang": 1.716, "bond_order": 0.83, "charge": -1.04, "hydrogen_bonds_accepted": 0, "angle_from_the_leaving_atom": 120}, {"atoms": "Si2–N4", "group": "NH₃", "length_ang": 2.039, "bond_order": 0.39, "charge": -0.76, "hydrogen_bonds_accepted": 0, "angle_from_the_leaving_atom": 86}, {"atoms": "Si2–O10", "group": "OH", "length_ang": 1.77, "bond_order": 0.54, "charge": -0.84, "hydrogen_bonds_accepted": 1, "angle_from_the_leaving_atom": 94}]}, {"point": "saddle 2", "what": "Between the two ends of its descents, H20 moves from O9 to N1 and H26 moves from F7 to O9.", "unstable_mode_per_cm": "494i", "that_mode_mostly_changes": ["N1–H20", "F7–H26", "O9–H26", "O9–H20"], "free_energy_at_25_C_kJ_per_mol": {"ωB97M-V": -4.6, "PBE0-D3(BJ)": -13.1, "r²SCAN-D4": -21.5, "LC-ωPBE-D3(BJ)": -12.9, "CCSD(T)": 1.9, "ωB97M-V in C-PCM": 3.9}, "energy_without_thermal_terms_by_ωB97M-V_kJ_per_mol": -66.9, "centre": "Si2", "centre's_charge": 1.77, "centre's_neighbours": [{"atoms": "Si2–O5", "group": "O(Si), which leaves", "length_ang": 1.728, "bond_order": 0.59, "charge": -1.03, "hydrogen_bonds_accepted": 0}, {"atoms": "Si2–N1", "group": "NH₂", "length_ang": 1.793, "bond_order": 0.64, "charge": -0.94, "hydrogen_bonds_accepted": 1, "angle_from_the_leaving_atom": 94}, {"atoms": "Si2–N3", "group": "NH₂", "length_ang": 1.712, "bond_order": 0.84, "charge": -1.04, "hydrogen_bonds_accepted": 0, "angle_from_the_leaving_atom": 94}, {"atoms": "Si2–N4", "group": "NH₃", "length_ang": 2.033, "bond_order": 0.4, "charge": -0.77, "hydrogen_bonds_accepted": 0, "angle_from_the_leaving_atom": 178}, {"atoms": "Si2–O10", "group": "OH", "length_ang": 1.695, "bond_order": 0.67, "charge": -0.88, "hydrogen_bonds_accepted": 1, "angle_from_the_leaving_atom": 95}], "other_changing_bonds": [{"atoms": "N1–H20", "length_ang": 1.449, "bond_order": 0.3}, {"atoms": "F7–H26", "length_ang": 1.198, "bond_order": 0.36}, {"atoms": "O9–H20", "length_ang": 1.108, "bond_order": 0.54}, {"atoms": "O9–H26", "length_ang": 1.157, "bond_order": 0.48}]}, {"point": "intermediate 2", "what": "an adduct", "molecules": "Si₂H₁₂N₃O₂⁺ + F⁻ + 2 H₂O", "free_energy_at_25_C_kJ_per_mol": {"ωB97M-V": -59.1, "PBE0-D3(BJ)": -60.1, "r²SCAN-D4": -66.6, "LC-ωPBE-D3(BJ)": -65.0, "CCSD(T)": -55.5, "ωB97M-V in C-PCM": -49.8}, "energy_without_thermal_terms_by_ωB97M-V_kJ_per_mol": -134.7, "centre": "Si2", "centre's_charge": 1.78, "centre's_neighbours": [{"atoms": "Si2–O5", "group": "O(Si), which leaves", "length_ang": 1.667, "bond_order": 0.65, "charge": -1.03, "hydrogen_bonds_accepted": 0}, {"atoms": "Si2–N1", "group": "NH₃", "length_ang": 1.949, "bond_order": 0.46, "charge": -0.77, "hydrogen_bonds_accepted": 0, "angle_from_the_leaving_atom": 90}, {"atoms": "Si2–N3", "group": "NH₂", "length_ang": 1.71, "bond_order": 0.84, "charge": -1.04, "hydrogen_bonds_accepted": 0, "angle_from_the_leaving_atom": 120}, {"atoms": "Si2–N4", "group": "NH₃", "length_ang": 1.982, "bond_order": 0.42, "charge": -0.76, "hydrogen_bonds_accepted": 0, "angle_from_the_leaving_atom": 90}, {"atoms": "Si2–O10", "group": "OH", "length_ang": 1.65, "bond_order": 0.75, "charge": -0.95, "hydrogen_bonds_accepted": 0, "angle_from_the_leaving_atom": 115}]}, {"point": "saddle 3", "what": "Between the two ends of its descents, Si2–F7 forms.", "unstable_mode_per_cm": "91i", "that_mode_mostly_changes": ["Si2–F7"], "free_energy_at_25_C_kJ_per_mol": {"ωB97M-V": -15.0, "PBE0-D3(BJ)": -9.5, "r²SCAN-D4": -19.6, "LC-ωPBE-D3(BJ)": -16.3, "CCSD(T)": -6.4, "ωB97M-V in C-PCM": -5.9}, "energy_without_thermal_terms_by_ωB97M-V_kJ_per_mol": -89.8, "centre": "Si2", "centre's_charge": 1.8, "centre's_neighbours": [{"atoms": "Si2–O5", "group": "O(Si), which leaves", "length_ang": 1.674, "bond_order": 0.67, "charge": -1.01, "hydrogen_bonds_accepted": 0}, {"atoms": "Si2–N1", "group": "NH₃", "length_ang": 1.977, "bond_order": 0.43, "charge": -0.76, "hydrogen_bonds_accepted": 0, "angle_from_the_leaving_atom": 88}, {"atoms": "Si2–N3", "group": "NH₂", "length_ang": 1.727, "bond_order": 0.77, "charge": -1.07, "hydrogen_bonds_accepted": 0, "angle_from_the_leaving_atom": 106}, {"atoms": "Si2–N4", "group": "NH₃", "length_ang": 1.968, "bond_order": 0.44, "charge": -0.76, "hydrogen_bonds_accepted": 0, "angle_from_the_leaving_atom": 88}, {"atoms": "Si2–F7", "group": "F", "length_ang": 2.598, "bond_order": 0.1, "charge": -0.68, "hydrogen_bonds_accepted": 2, "angle_from_the_leaving_atom": 78}, {"atoms": "Si2–O10", "group": "OH", "length_ang": 1.688, "bond_order": 0.68, "charge": -0.94, "hydrogen_bonds_accepted": 0, "angle_from_the_leaving_atom": 150}]}, {"point": "intermediate 3", "what": "an adduct", "molecules": "Si₂H₁₂N₃O₂F + 2 H₂O", "free_energy_at_25_C_kJ_per_mol": {"ωB97M-V": -64.3, "PBE0-D3(BJ)": -59.8, "r²SCAN-D4": -71.7, "LC-ωPBE-D3(BJ)": -66.0, "CCSD(T)": -62.5, "ωB97M-V in C-PCM": -56.6}, "energy_without_thermal_terms_by_ωB97M-V_kJ_per_mol": -145.7, "centre": "Si2", "centre's_charge": 1.79, "centre's_neighbours": [{"atoms": "Si2–O5", "group": "O(Si), which leaves", "length_ang": 1.756, "bond_order": 0.56, "charge": -1.04, "hydrogen_bonds_accepted": 0}, {"atoms": "Si2–N1", "group": "NH₃", "length_ang": 1.975, "bond_order": 0.43, "charge": -0.74, "hydrogen_bonds_accepted": 0, "angle_from_the_leaving_atom": 87}, {"atoms": "Si2–N3", "group": "NH₂", "length_ang": 1.82, "bond_order": 0.64, "charge": -0.99, "hydrogen_bonds_accepted": 1, "angle_from_the_leaving_atom": 179}, {"atoms": "Si2–N4", "group": "NH₃", "length_ang": 1.985, "bond_order": 0.42, "charge": -0.75, "hydrogen_bonds_accepted": 0, "angle_from_the_leaving_atom": 88}, {"atoms": "Si2–F7", "group": "F", "length_ang": 1.732, "bond_order": 0.47, "charge": -0.65, "hydrogen_bonds_accepted": 0, "angle_from_the_leaving_atom": 90}, {"atoms": "Si2–O10", "group": "OH", "length_ang": 1.743, "bond_order": 0.58, "charge": -0.91, "hydrogen_bonds_accepted": 1, "angle_from_the_leaving_atom": 91}]}, {"point": "saddle 4", "what": "Between the two ends of its descents, Si2–O5 breaks.", "unstable_mode_per_cm": "66i", "that_mode_mostly_changes": ["Si2–O5"], "free_energy_at_25_C_kJ_per_mol": {"ωB97M-V": 2.8, "PBE0-D3(BJ)": 5.4, "r²SCAN-D4": -7.6, "LC-ωPBE-D3(BJ)": 2.2, "CCSD(T)": 6.8, "ωB97M-V in C-PCM": 13.3}, "energy_without_thermal_terms_by_ωB97M-V_kJ_per_mol": -69.6, "centre": "Si2", "centre's_charge": 1.85, "centre's_neighbours": [{"atoms": "Si2–O5", "group": "O(Si), which leaves", "length_ang": 2.907, "bond_order": 0.06, "charge": -1.06, "hydrogen_bonds_accepted": 3}, {"atoms": "Si2–N1", "group": "NH₃", "length_ang": 1.931, "bond_order": 0.47, "charge": -0.76, "hydrogen_bonds_accepted": 0, "angle_from_the_leaving_atom": 76}, {"atoms": "Si2–N3", "group": "NH₂", "length_ang": 1.699, "bond_order": 0.83, "charge": -1.06, "hydrogen_bonds_accepted": 0, "angle_from_the_leaving_atom": 176}, {"atoms": "Si2–N4", "group": "NH₃", "length_ang": 1.909, "bond_order": 0.48, "charge": -0.77, "hydrogen_bonds_accepted": 0, "angle_from_the_leaving_atom": 67}, {"atoms": "Si2–F7", "group": "F", "length_ang": 1.687, "bond_order": 0.52, "charge": -0.63, "hydrogen_bonds_accepted": 0, "angle_from_the_leaving_atom": 79}, {"atoms": "Si2–O10", "group": "OH", "length_ang": 1.682, "bond_order": 0.69, "charge": -0.96, "hydrogen_bonds_accepted": 0, "angle_from_the_leaving_atom": 82}]}, {"point": "the products' complex", "molecules": "SiH₁₁N₃O₂F⁺ + SiH₃O⁻ + H₂O", "free_energy_at_25_C_kJ_per_mol": {"ωB97M-V": -66.0, "PBE0-D3(BJ)": -65.8, "r²SCAN-D4": -77.6, "LC-ωPBE-D3(BJ)": -70.7, "CCSD(T)": -64.1, "ωB97M-V in C-PCM": -52.1}, "energy_without_thermal_terms_by_ωB97M-V_kJ_per_mol": -147.5, "centre": "Si2", "centre's_charge": 1.83, "centre's_neighbours": [{"atoms": "Si2–O5", "group": "O(Si), which leaves", "length_ang": 3.681, "bond_order": 0, "charge": -1.14, "hydrogen_bonds_accepted": 2}, {"atoms": "Si2–N1", "group": "NH₃", "length_ang": 1.936, "bond_order": 0.47, "charge": -0.77, "hydrogen_bonds_accepted": 0}, {"atoms": "Si2–N3", "group": "NH₃", "length_ang": 1.971, "bond_order": 0.44, "charge": -0.76, "hydrogen_bonds_accepted": 0}, {"atoms": "Si2–N4", "group": "NH₃", "length_ang": 1.918, "bond_order": 0.48, "charge": -0.78, "hydrogen_bonds_accepted": 0}, {"atoms": "Si2–F7", "group": "F", "length_ang": 1.704, "bond_order": 0.51, "charge": -0.64, "hydrogen_bonds_accepted": 0}, {"atoms": "Si2–O8", "group": "OH", "length_ang": 1.73, "bond_order": 0.61, "charge": -0.96, "hydrogen_bonds_accepted": 0}, {"atoms": "Si2–O10", "group": "OH", "length_ang": 1.746, "bond_order": 0.58, "charge": -0.9, "hydrogen_bonds_accepted": 1}], "imaginary_modes_counted_as_real_per_cm": ["5i"]}], "another_path": {"mechanism": "associative: the centre takes a new group, and the bond breaks afterwards", "points": ["the reactants' complex", {"point": "saddle 5", "what": "Between the two ends of its descents, Si2–O10 forms.", "unstable_mode_per_cm": "115i", "that_mode_mostly_changes": ["Si2–O10"], "free_energy_at_25_C_kJ_per_mol": {"ωB97M-V": 32.9, "PBE0-D3(BJ)": 33.6, "r²SCAN-D4": 29.8, "LC-ωPBE-D3(BJ)": 30.3, "CCSD(T)": 38.9, "ωB97M-V in C-PCM": 42.6}, "energy_without_thermal_terms_by_ωB97M-V_kJ_per_mol": -34.4, "centre": "Si2", "centre's_charge": 1.79, "centre's_neighbours": [{"atoms": "Si2–O5", "group": "O(Si), which leaves", "length_ang": 1.661, "bond_order": 0.68, "charge": -1.02, "hydrogen_bonds_accepted": 0}, {"atoms": "Si2–N1", "group": "NH₂", "length_ang": 1.714, "bond_order": 0.81, "charge": -1.01, "hydrogen_bonds_accepted": 1, "angle_from_the_leaving_atom": 100}, {"atoms": "Si2–N3", "group": "NH₂", "length_ang": 1.693, "bond_order": 0.87, "charge": -1.04, "hydrogen_bonds_accepted": 0, "angle_from_the_leaving_atom": 102}, {"atoms": "Si2–N4", "group": "NH₃", "length_ang": 1.852, "bond_order": 0.54, "charge": -0.8, "hydrogen_bonds_accepted": 0, "angle_from_the_leaving_atom": 97}, {"atoms": "Si2–O10", "group": "OH₂", "length_ang": 2.388, "bond_order": 0.19, "charge": -0.79, "hydrogen_bonds_accepted": 0, "angle_from_the_leaving_atom": 175}]}, {"point": "intermediate 4", "what": "an adduct", "molecules": "Si₂H₁₂N₃O₂⁺ + F⁻ + 2 H₂O", "free_energy_at_25_C_kJ_per_mol": {"ωB97M-V": -1.6, "PBE0-D3(BJ)": -1.8, "r²SCAN-D4": -7.8, "LC-ωPBE-D3(BJ)": -8.0, "CCSD(T)": 2.5, "ωB97M-V in C-PCM": 11.2}, "energy_without_thermal_terms_by_ωB97M-V_kJ_per_mol": -66.2, "centre": "Si2", "centre's_charge": 1.76, "centre's_neighbours": [{"atoms": "Si2–O5", "group": "O(Si), which leaves", "length_ang": 1.659, "bond_order": 0.66, "charge": -1.02, "hydrogen_bonds_accepted": 0}, {"atoms": "Si2–N1", "group": "NH₂", "length_ang": 1.735, "bond_order": 0.77, "charge": -1.02, "hydrogen_bonds_accepted": 1, "angle_from_the_leaving_atom": 114}, {"atoms": "Si2–N3", "group": "NH₂", "length_ang": 1.711, "bond_order": 0.84, "charge": -1.04, "hydrogen_bonds_accepted": 0, "angle_from_the_leaving_atom": 119}, {"atoms": "Si2–N4", "group": "NH₃", "length_ang": 1.972, "bond_order": 0.43, "charge": -0.76, "hydrogen_bonds_accepted": 0, "angle_from_the_leaving_atom": 88}, {"atoms": "Si2–O10", "group": "OH₂", "length_ang": 1.887, "bond_order": 0.42, "charge": -0.73, "hydrogen_bonds_accepted": 0, "angle_from_the_leaving_atom": 93}]}, {"point": "saddle 6", "what": "Between the two ends of its descents, H21 moves from O10 to O8 and H22 moves from O8 to F7.", "unstable_mode_per_cm": "525i", "that_mode_mostly_changes": ["O8–H21", "O10–H21"], "free_energy_at_25_C_kJ_per_mol": {"ωB97M-V": 14.0, "PBE0-D3(BJ)": 6.9, "r²SCAN-D4": 0.3, "LC-ωPBE-D3(BJ)": 3.7, "CCSD(T)": 22.5, "ωB97M-V in C-PCM": 22.5}, "energy_without_thermal_terms_by_ωB97M-V_kJ_per_mol": -48.1, "centre": "Si2", "centre's_charge": 1.76, "centre's_neighbours": [{"atoms": "Si2–O5", "group": "O(Si), which leaves", "length_ang": 1.666, "bond_order": 0.65, "charge": -1.03, "hydrogen_bonds_accepted": 0}, {"atoms": "Si2–N1", "group": "NH₂", "length_ang": 1.737, "bond_order": 0.77, "charge": -1.01, "hydrogen_bonds_accepted": 1, "angle_from_the_leaving_atom": 114}, {"atoms": "Si2–N3", "group": "NH₂", "length_ang": 1.713, "bond_order": 0.83, "charge": -1.04, "hydrogen_bonds_accepted": 0, "angle_from_the_leaving_atom": 119}, {"atoms": "Si2–N4", "group": "NH₃", "length_ang": 1.993, "bond_order": 0.42, "charge": -0.76, "hydrogen_bonds_accepted": 0, "angle_from_the_leaving_atom": 88}, {"atoms": "Si2–O10", "group": "OH₂", "length_ang": 1.836, "bond_order": 0.46, "charge": -0.76, "hydrogen_bonds_accepted": 0, "angle_from_the_leaving_atom": 90}], "other_changing_bonds": [{"atoms": "F7–H22", "length_ang": 1.324, "bond_order": 0.27}, {"atoms": "O8–H21", "length_ang": 1.251, "bond_order": 0.38}, {"atoms": "O8–H22", "length_ang": 1.076, "bond_order": 0.58}, {"atoms": "O10–H21", "length_ang": 1.164, "bond_order": 0.46}]}, "intermediate 1", "saddle 2", "intermediate 2", "saddle 3", "intermediate 3", "saddle 4", "the products' complex"]}, "other_minima": [{"point": "intermediate 5", "what": "an adduct", "molecules": "Si₂H₁₀N₃OF + 3 H₂O", "free_energy_at_25_C_kJ_per_mol": {"ωB97M-V": -44.2, "PBE0-D3(BJ)": -45.2, "r²SCAN-D4": -50.3, "LC-ωPBE-D3(BJ)": -44.1, "CCSD(T)": -43.6, "ωB97M-V in C-PCM": -39.3}, "energy_without_thermal_terms_by_ωB97M-V_kJ_per_mol": -120.2, "centre": "Si2", "centre's_charge": 1.81, "centre's_neighbours": [{"atoms": "Si2–O5", "group": "O(Si), which leaves", "length_ang": 1.676, "bond_order": 0.66, "charge": -1.02, "hydrogen_bonds_accepted": 0}, {"atoms": "Si2–N1", "group": "NH₂", "length_ang": 1.748, "bond_order": 0.75, "charge": -1.01, "hydrogen_bonds_accepted": 1, "angle_from_the_leaving_atom": 118}, {"atoms": "Si2–N3", "group": "NH₂", "length_ang": 1.744, "bond_order": 0.76, "charge": -1.01, "hydrogen_bonds_accepted": 1, "angle_from_the_leaving_atom": 119}, {"atoms": "Si2–N4", "group": "NH₃", "length_ang": 1.987, "bond_order": 0.42, "charge": -0.78, "hydrogen_bonds_accepted": 0, "angle_from_the_leaving_atom": 87}, {"atoms": "Si2–F7", "group": "F", "length_ang": 1.721, "bond_order": 0.48, "charge": -0.65, "hydrogen_bonds_accepted": 0, "angle_from_the_leaving_atom": 93}]}, {"point": "intermediate 6", "what": "an adduct", "molecules": "Si₂H₁₃N₃O₂F⁺ + OH⁻ + H₂O", "free_energy_at_25_C_kJ_per_mol": {"ωB97M-V": -53.8, "PBE0-D3(BJ)": -52.9, "r²SCAN-D4": -65.0, "LC-ωPBE-D3(BJ)": -59.1, "CCSD(T)": -51.2, "ωB97M-V in C-PCM": -41.6}, "energy_without_thermal_terms_by_ωB97M-V_kJ_per_mol": -141.0, "centre": "Si2", "centre's_charge": 1.81, "centre's_neighbours": [{"atoms": "Si2–O5", "group": "O(Si), which leaves", "length_ang": 1.722, "bond_order": 0.6, "charge": -1.03, "hydrogen_bonds_accepted": 0}, {"atoms": "Si2–N1", "group": "NH₃", "length_ang": 1.929, "bond_order": 0.48, "charge": -0.77, "hydrogen_bonds_accepted": 0, "angle_from_the_leaving_atom": 92}, {"atoms": "Si2–N3", "group": "NH₃", "length_ang": 1.933, "bond_order": 0.48, "charge": -0.78, "hydrogen_bonds_accepted": 0, "angle_from_the_leaving_atom": 178}, {"atoms": "Si2–N4", "group": "NH₃", "length_ang": 1.966, "bond_order": 0.44, "charge": -0.75, "hydrogen_bonds_accepted": 0, "angle_from_the_leaving_atom": 90}, {"atoms": "Si2–F7", "group": "F", "length_ang": 1.716, "bond_order": 0.49, "charge": -0.64, "hydrogen_bonds_accepted": 0, "angle_from_the_leaving_atom": 92}, {"atoms": "Si2–O10", "group": "OH", "length_ang": 1.727, "bond_order": 0.6, "charge": -0.92, "hydrogen_bonds_accepted": 1, "angle_from_the_leaving_atom": 94}]}], "ways_into_side_wells": [{"from": "intermediate 2", "to": "an adduct", "point": "saddle 7", "what": "Between the two ends of its descents, Si2–O8 forms and H22 moves from O8 to F7.", "unstable_mode_per_cm": "105i", "that_mode_mostly_changes": ["Si2–O8"], "free_energy_at_25_C_kJ_per_mol": {"ωB97M-V": 13.3, "PBE0-D3(BJ)": 15.6, "r²SCAN-D4": 5.9, "LC-ωPBE-D3(BJ)": 9.8, "CCSD(T)": 21.1, "ωB97M-V in C-PCM": 24.4}, "energy_without_thermal_terms_by_ωB97M-V_kJ_per_mol": -72.6, "centre": "Si2", "centre's_charge": 1.78, "centre's_neighbours": [{"atoms": "Si2–O5", "group": "O(Si), which leaves", "length_ang": 1.674, "bond_order": 0.65, "charge": -1.03, "hydrogen_bonds_accepted": 0}, {"atoms": "Si2–N1", "group": "NH₃", "length_ang": 1.984, "bond_order": 0.44, "charge": -0.76, "hydrogen_bonds_accepted": 0, "angle_from_the_leaving_atom": 93}, {"atoms": "Si2–N3", "group": "NH₃", "length_ang": 1.926, "bond_order": 0.47, "charge": -0.77, "hydrogen_bonds_accepted": 0, "angle_from_the_leaving_atom": 95}, {"atoms": "Si2–N4", "group": "NH₂", "length_ang": 1.777, "bond_order": 0.71, "charge": -1.0, "hydrogen_bonds_accepted": 1, "angle_from_the_leaving_atom": 102}, {"atoms": "Si2–O8", "group": "OH₂", "length_ang": 2.539, "bond_order": 0.14, "charge": -0.79, "hydrogen_bonds_accepted": 0, "angle_from_the_leaving_atom": 175}, {"atoms": "Si2–O10", "group": "OH", "length_ang": 1.694, "bond_order": 0.69, "charge": -0.9, "hydrogen_bonds_accepted": 0, "angle_from_the_leaving_atom": 105}]}, {"from": "an adduct", "to": "an adduct", "point": "saddle 8", "what": "Between the two ends of its descents, H11 moves from O9 to N1, H22 moves from F7 to O8 and H23 moves from O8 to O9.", "unstable_mode_per_cm": "1054i", "that_mode_mostly_changes": ["N1–H11", "O9–H11"], "free_energy_at_25_C_kJ_per_mol": {"ωB97M-V": -5.4, "PBE0-D3(BJ)": -13.5, "r²SCAN-D4": -25.6, "LC-ωPBE-D3(BJ)": -18.6, "CCSD(T)": 2.7, "ωB97M-V in C-PCM": 0.3}, "energy_without_thermal_terms_by_ωB97M-V_kJ_per_mol": -73.9, "centre": "Si2", "centre's_charge": 1.76, "centre's_neighbours": [{"atoms": "Si2–O5", "group": "O(Si), which leaves", "length_ang": 1.731, "bond_order": 0.57, "charge": -1.04, "hydrogen_bonds_accepted": 0}, {"atoms": "Si2–N1", "group": "NH₂", "length_ang": 1.868, "bond_order": 0.56, "charge": -0.88, "hydrogen_bonds_accepted": 1, "angle_from_the_leaving_atom": 95}, {"atoms": "Si2–N3", "group": "NH₃", "length_ang": 1.989, "bond_order": 0.43, "charge": -0.75, "hydrogen_bonds_accepted": 0, "angle_from_the_leaving_atom": 87}, {"atoms": "Si2–N4", "group": "NH₃", "length_ang": 1.997, "bond_order": 0.43, "charge": -0.75, "hydrogen_bonds_accepted": 0, "angle_from_the_leaving_atom": 87}, {"atoms": "Si2–O8", "group": "OH", "length_ang": 1.797, "bond_order": 0.53, "charge": -0.83, "hydrogen_bonds_accepted": 1, "angle_from_the_leaving_atom": 171}, {"atoms": "Si2–O10", "group": "OH", "length_ang": 1.729, "bond_order": 0.61, "charge": -0.94, "hydrogen_bonds_accepted": 0, "angle_from_the_leaving_atom": 93}], "other_changing_bonds": [{"atoms": "N1–H11", "length_ang": 1.29, "bond_order": 0.45}, {"atoms": "F7–H22", "length_ang": 1.089, "bond_order": 0.46}, {"atoms": "O8–H22", "length_ang": 1.264, "bond_order": 0.37}, {"atoms": "O9–H11", "length_ang": 1.224, "bond_order": 0.42}, {"atoms": "O9–H23", "length_ang": 1.688, "bond_order": 0.13}]}, {"from": "the reactants' complex", "to": "intermediate 5", "point": "saddle 9", "what": "Between the two ends of its descents, Si2–F7 forms.", "unstable_mode_per_cm": "64i", "that_mode_mostly_changes": ["Si2–F7"], "free_energy_at_25_C_kJ_per_mol": {"ωB97M-V": 16.8, "PBE0-D3(BJ)": 17.3, "r²SCAN-D4": 12.0, "LC-ωPBE-D3(BJ)": 15.2, "CCSD(T)": 23.3, "ωB97M-V in C-PCM": 22.4}, "energy_without_thermal_terms_by_ωB97M-V_kJ_per_mol": -40.5, "centre": "Si2", "centre's_charge": 1.83, "centre's_neighbours": [{"atoms": "Si2–O5", "group": "O(Si), which leaves", "length_ang": 1.642, "bond_order": 0.71, "charge": -1.02, "hydrogen_bonds_accepted": 0}, {"atoms": "Si2–N1", "group": "NH₂", "length_ang": 1.689, "bond_order": 0.86, "charge": -1.05, "hydrogen_bonds_accepted": 0, "angle_from_the_leaving_atom": 107}, {"atoms": "Si2–N3", "group": "NH₂", "length_ang": 1.692, "bond_order": 0.85, "charge": -1.05, "hydrogen_bonds_accepted": 0, "angle_from_the_leaving_atom": 106}, {"atoms": "Si2–N4", "group": "NH₃", "length_ang": 1.846, "bond_order": 0.53, "charge": -0.8, "hydrogen_bonds_accepted": 0, "angle_from_the_leaving_atom": 99}, {"atoms": "Si2–F7", "group": "F", "length_ang": 2.66, "bond_order": 0.09, "charge": -0.71, "hydrogen_bonds_accepted": 2, "angle_from_the_leaving_atom": 175}]}], "net_reaction": {"about": "That bond's reaction with the neutral reagent, between separate molecules in the continuum with no explicit water, each at 1 mol/L but for water, which is pure. Against eight measured equilibria, ωB97M-V's net reactions are 28 kJ/mol (109%) too favourable for the four in which HF replaces a borate's OH, and 6 (47%) off on average for the rest. Against the NBS tables (Wagman et al., J. Phys. Chem. Ref. Data 11, Suppl. 2, 1982), ωB97M-V in SMD hydrates a lone HF 14 kJ/mol (43%) too weakly, and a water 4 kJ/mol (16%) too strongly, which by itself makes the side with HF too high.", "smiles": "F + N[Si](N)(N)O[SiH3] >> N[Si](N)(N)F + O[SiH3]", "free_energy_at_25_C_kJ_per_mol": {"ωB97M-V": -39.3, "PBE0-D3(BJ)": -36.9, "r²SCAN-D4": -40.5, "LC-ωPBE-D3(BJ)": -37.2, "CCSD(T)": -36.2, "ωB97M-V in C-PCM": -35.8}, "energy_without_thermal_terms_by_ωB97M-V_kJ_per_mol": -28.2}, "other_saddles_or_held_points": {"about": "These are the structures' own B3LYP-D4 energies, with no thermal terms, above the reactants' complex. None is on the paths above.", "list": [{"between": ["intermediate 6", "intermediate 3"], "is_a_saddle": true, "energy_kJ_per_mol": -44.0, "changing_bonds_ang": ["N–H 1.28", "O–H 1.23"]}, {"between": ["an adduct", "a side reaction's product"], "is_a_saddle": true, "energy_kJ_per_mol": 3.3, "changing_bonds_ang": ["N–H 1.08", "Si–F 2.21"]}, {"between": ["intermediate 2", "an adduct"], "is_a_saddle": true, "energy_kJ_per_mol": 5.7, "changing_bonds_ang": ["F–H 1.09", "O–H 1.28", "O–H 1.05", "O–H 1.48", "O–H 1.30", "O–H 1.14"]}, {"between": ["intermediate 5", "an adduct"], "is_a_saddle": true, "energy_kJ_per_mol": 6.1, "changing_bonds_ang": ["N–H 1.09", "O–H 1.57", "O–H 1.22", "O–H 1.21"]}, {"between": ["intermediate 2", "an adduct"], "is_a_saddle": true, "energy_kJ_per_mol": 9.3, "changing_bonds_ang": ["Si–O 2.27"]}, {"between": ["the products' complex", "an adduct"], "is_a_saddle": true, "energy_kJ_per_mol": 35.3, "changing_bonds_ang": ["Si–O 2.77"]}, {"between": ["the products' complex", "intermediate 6"], "is_a_saddle": true, "energy_kJ_per_mol": 35.9, "changing_bonds_ang": ["Si–O 2.83", "O–H 1.02", "O–H 1.56"]}, {"between": ["intermediate 3", "an adduct"], "is_a_saddle": true, "energy_kJ_per_mol": 35.9, "changing_bonds_ang": ["Si–O 2.65"]}]}, "starts_in_the_search": 9749, "series": ["Si–OSiH₃, with OH or NH₂ on the centre, in which what changes is the number of NH₂ groups on the centre", "Si(NH₂)₃ bound to SiH₃ through a bridge, in which what changes is the bridge", "Si(NH₂)₃–OSiH₃ with each etchant"], "structures_ang": {"the separate cluster": ["N 0.515 0.556 1.552", "Si 0.456 -0.465 0.170", "N 1.905 -0.155 -0.669", "N 0.337 -2.172 0.287", "O -0.969 -0.055 -0.574", "Si -1.861 1.277 -0.934", "H 1.341 0.540 2.148", "H -0.322 0.682 2.118", "H 2.292 0.783 -0.733", "H 2.198 -0.735 -1.451", "H 1.093 -2.695 0.724", "H -0.562 -2.594 0.513", "H -2.486 1.834 0.292", "H -1.013 2.325 -1.558", "H -2.925 0.875 -1.884"], "the reactants' complex": ["N 0.483 -0.214 1.690", "Si -0.296 0.920 0.723", "N 0.495 2.419 0.822", "N -0.184 0.505 -1.045", "O -1.892 0.882 1.004", "Si -3.327 0.122 1.286", "F 2.295 -0.136 -1.660", "O 3.291 1.659 -0.003", "O -1.067 -2.198 -1.027", "O 1.646 -2.560 -1.044", "H 1.497 -0.285 1.721", "H 0.029 -1.074 1.989", "H 0.625 2.838 1.743", "H 0.284 3.145 0.137", "H -0.680 -0.396 -1.217", "H 0.823 0.331 -1.351", "H -4.210 1.063 2.011", "H -3.097 -1.093 2.103", "H -3.943 -0.253 -0.008", "H -1.479 -2.613 -1.799", "H 2.997 0.963 -0.646", "H 2.444 2.015 0.335", "H -0.108 -2.447 -1.075", "H -0.592 1.212 -1.669", "H 2.009 -3.160 -1.713", "H 1.958 -1.645 -1.308"], "saddle 1": ["N -0.598 -0.625 1.343", "Si 0.726 0.333 0.793", "N 1.897 1.164 1.691", "N 0.306 1.117 -0.837", "O 1.702 -0.856 0.141", "Si 1.912 -2.308 -0.569", "F -2.178 2.240 -0.387", "O -0.871 -0.821 -2.649", "O -2.703 -0.342 -0.648", "O -0.536 2.031 1.471", "H -0.403 -1.613 1.498", "H -1.201 -0.274 2.083", "H 2.827 0.774 1.806", "H -2.045 -0.600 0.040", "H 0.163 0.388 -1.562", "H 1.065 1.726 -1.162", "H 0.732 -3.183 -0.342", "H 2.111 -2.143 -2.030", "H 3.113 -2.962 0.007", "H -0.690 -1.770 -2.715", "H -1.323 2.177 0.842", "H -1.615 -0.742 -1.999", "H -2.646 0.649 -0.614", "H -0.574 1.676 -0.833", "H 1.720 1.983 2.261", "H -0.889 1.982 2.373"], "intermediate 1": ["N -1.404 -1.023 0.404", "Si -0.697 0.500 -0.106", "N -1.388 2.063 0.040", "N -1.742 0.298 -1.845", "O 0.667 0.264 -1.052", "Si 2.090 0.970 -1.423", "F -0.790 1.163 3.506", "O 2.215 -1.192 1.547", "O 0.619 -2.936 0.145", "O 0.218 0.707 1.394", "H 2.371 -1.558 2.431", "H -1.505 -1.140 1.411", "H -2.128 2.436 -0.546", "H -1.196 2.655 0.842", "H -1.475 1.022 -2.518", "H -2.760 0.354 -1.738", "H 1.921 1.898 -2.573", "H 3.058 -0.086 -1.808", "H 2.644 1.742 -0.282", "H -2.251 -1.363 -0.049", "H 1.731 -1.903 1.056", "H 0.949 0.055 1.515", "H 0.890 -3.004 -0.783", "H -1.540 -0.599 -2.296", "H -0.356 0.958 2.579", "H -0.140 -2.282 0.149"], "saddle 2": ["N -1.161 0.308 -0.938", "Si 0.275 0.993 -0.111", "N 0.457 2.672 0.174", "N -0.842 0.901 1.585", "O 1.245 1.013 -1.542", "Si 1.771 0.136 -2.802", "F -1.880 -1.930 1.951", "O 0.715 -1.930 2.787", "O -1.491 -2.156 -0.359", "O 1.220 -0.166 0.686", "H -1.144 0.432 -1.952", "H -2.059 0.676 -0.617", "H 1.008 3.254 -0.448", "H 0.081 3.185 0.965", "H -1.637 1.547 1.580", "H -1.224 -0.039 1.762", "H 0.637 -0.350 -3.636", "H 2.544 -1.054 -2.348", "H 2.655 0.973 -3.653", "H -1.306 -1.108 -0.666", "H -0.244 -2.033 2.610", "H 0.989 -1.302 2.082", "H -0.664 -2.647 -0.496", "H -0.277 1.141 2.405", "H 2.017 -0.426 0.202", "H -1.685 -2.092 0.780"], "intermediate 2": ["N -0.932 -0.656 0.881", "Si -0.005 -0.471 -0.824", "N -1.230 -1.385 -1.590", "N 0.929 -0.322 -2.565", "O 1.327 -1.248 -0.192", "Si 2.807 -1.002 0.460", "F -1.013 2.557 1.143", "O 0.247 1.188 2.953", "O -3.256 1.259 0.990", "O 0.049 1.177 -0.745", "H -1.869 -0.222 0.881", "H -1.050 -1.640 1.139", "H -1.234 -1.629 -2.576", "H -2.037 -1.768 -1.106", "H 1.784 0.236 -2.484", "H 0.356 0.139 -3.280", "H 2.719 -0.148 1.672", "H 3.704 -0.338 -0.522", "H 3.378 -2.319 0.830", "H -0.418 -0.207 1.656", "H -0.198 1.795 2.297", "H 1.193 1.259 2.761", "H -3.641 1.446 0.122", "H 1.209 -1.231 -2.946", "H -0.374 1.690 0.003", "H -2.446 1.840 1.044"], "saddle 3": ["N -2.121 0.073 -0.354", "Si -0.658 0.205 0.970", "N -1.511 1.033 2.223", "N 1.071 0.105 1.903", "O 0.009 1.400 0.005", "Si 0.945 1.640 -1.314", "F 0.611 -1.198 -0.811", "O 2.954 -1.590 0.156", "O -1.056 -1.604 -2.717", "O -0.896 -1.428 1.325", "H -2.435 0.996 -0.666", "H -2.933 -0.403 0.047", "H 3.563 -0.985 -0.292", "H -1.801 1.992 2.041", "H 0.963 -0.360 2.808", "H 1.793 -0.419 1.385", "H 2.318 1.109 -1.144", "H 1.049 3.115 -1.481", "H 0.338 1.092 -2.551", "H -1.860 -0.456 -1.200", "H 2.080 -1.469 -0.314", "H -2.268 0.531 2.683", "H -0.332 -1.478 -2.041", "H 1.453 1.037 2.088", "H -0.424 -1.970 0.671", "H -0.853 -0.969 -3.419"], "intermediate 3": ["N 1.151 -0.588 -0.972", "Si -0.113 0.424 0.160", "N -1.559 -0.441 -0.527", "N -1.256 1.608 1.270", "O 1.279 1.278 0.807", "Si 2.069 2.621 0.338", "F -0.220 1.585 -1.121", "O -0.043 -3.414 0.688", "O -1.013 -2.697 -1.881", "O -0.017 -0.760 1.436", "H 1.922 -0.964 -0.415", "H 0.724 -1.379 -1.460", "H -2.142 0.164 -1.105", "H -2.166 -0.825 0.199", "H -2.095 1.131 1.611", "H -0.382 -3.330 -0.229", "H 3.186 2.857 1.292", "H 1.202 3.831 0.352", "H 2.659 2.494 -1.023", "H 1.570 0.009 -1.690", "H -0.757 1.958 2.092", "H -0.022 -2.477 1.002", "H -1.836 -3.102 -2.190", "H -1.576 2.428 0.746", "H 0.723 -0.587 2.033", "H -1.289 -1.826 -1.415"], "saddle 4": ["N 1.067 0.458 1.855", "Si 0.545 1.433 0.272", "N 1.013 3.051 0.500", "N -0.102 1.192 -1.507", "O -0.192 -1.319 -0.306", "Si 1.006 -2.362 -0.572", "F 1.994 0.837 -0.353", "O -2.443 -1.672 -1.741", "O -1.912 -1.047 1.627", "O -1.040 1.480 0.833", "H 0.607 0.819 2.696", "H 0.803 -0.530 1.771", "H 1.882 3.432 0.139", "H 0.366 3.766 0.815", "H -0.309 0.179 -1.552", "H -2.185 -1.623 -2.673", "H 0.531 -3.777 -0.688", "H 1.755 -2.076 -1.835", "H 2.023 -2.359 0.527", "H 2.078 0.482 2.016", "H -0.968 1.705 -1.692", "H -1.590 -1.556 -1.236", "H -2.788 -1.290 1.292", "H 0.576 1.416 -2.241", "H -1.451 0.650 1.162", "H -1.268 -1.288 0.890"], "the products' complex": ["N -0.490 0.381 1.919", "Si -0.136 1.218 0.210", "N 0.194 2.057 -1.542", "N 1.334 0.034 -0.129", "O 0.990 -1.948 1.715", "Si 0.204 -3.272 1.266", "F -1.451 2.275 0.450", "O 0.998 2.306 0.935", "O -0.528 -0.712 -3.101", "O -1.145 0.022 -0.564", "H 0.012 -0.540 2.000", "H -0.199 0.964 2.707", "H -0.470 2.821 -1.698", "H 0.085 1.409 -2.331", "H 1.323 -0.358 -1.075", "H 1.130 2.469 -1.609", "H -1.267 -3.218 1.563", "H 0.698 -4.520 1.936", "H 0.298 -3.547 -0.207", "H -1.488 0.187 2.042", "H 1.307 -0.793 0.534", "H 0.579 3.082 1.331", "H -0.833 -0.506 -2.181", "H 2.238 0.497 -0.007", "H -2.089 0.219 -0.500", "H -1.294 -0.529 -3.664"], "saddle 5": ["N -0.938 -1.007 0.269", "Si 0.600 -0.292 0.019", "N 1.771 0.139 1.163", "N 0.496 0.929 -1.370", "O 1.354 -1.508 -0.825", "Si 2.729 -2.083 -1.501", "F -1.648 2.479 -1.023", "O -2.046 0.726 3.178", "O -2.907 0.207 -1.554", "O -0.464 1.572 1.066", "H -0.960 -2.023 0.180", "H -1.511 -0.709 1.055", "H 1.617 0.828 1.891", "H -2.542 1.117 -1.412", "H -0.335 1.583 -1.328", "H 0.446 0.440 -2.271", "H 3.160 -1.206 -2.619", "H 3.817 -2.145 -0.492", "H 2.462 -3.445 -2.021", "H -1.682 -0.079 3.579", "H -1.058 2.012 0.397", "H -2.929 0.464 2.871", "H -2.289 -0.341 -1.022", "H 1.338 1.516 -1.409", "H 2.553 -0.482 1.358", "H -1.035 1.308 1.823"], "intermediate 4": ["N -0.457 -1.567 1.423", "Si 0.804 -0.573 0.766", "N 2.124 0.119 1.605", "N 1.882 -2.172 0.348", "O 0.668 -0.316 -0.868", "Si 0.532 0.740 -2.104", "F -2.298 1.238 0.007", "O -2.485 3.381 -1.531", "O -2.610 -1.401 -0.515", "O -0.245 0.938 1.184", "H -0.255 -2.537 1.659", "H -1.037 -1.160 2.154", "H 3.017 -0.347 1.733", "H -1.869 -1.622 0.096", "H 1.358 -2.828 -0.241", "H 2.194 -2.696 1.172", "H 1.704 0.587 -3.003", "H -0.701 0.454 -2.876", "H 0.488 2.142 -1.616", "H -1.583 3.578 -1.822", "H -1.185 1.079 0.655", "H -2.392 2.575 -0.963", "H -2.635 -0.421 -0.441", "H 2.723 -1.926 -0.184", "H 2.042 0.942 2.195", "H 0.215 1.792 1.168"], "saddle 6": ["N -0.484 -0.982 1.645", "Si 0.748 -0.253 0.660", "N 2.318 0.229 1.148", "N 1.452 -2.076 0.265", "O 0.330 -0.120 -0.947", "Si 0.829 0.639 -2.308", "F -3.191 0.681 -1.274", "O -1.846 2.331 -0.168", "O -2.694 -1.643 -0.119", "O 0.094 1.436 0.958", "H -0.316 -1.891 2.073", "H -0.982 -0.386 2.302", "H 3.096 -0.408 1.294", "H -1.932 -1.433 0.472", "H 2.209 -2.042 -0.425", "H 0.724 -2.673 -0.138", "H 1.026 2.092 -2.074", "H 2.111 0.060 -2.787", "H -0.207 0.449 -3.350", "H -1.547 2.971 -0.833", "H -0.844 1.849 0.406", "H -2.440 1.595 -0.680", "H -2.892 -0.782 -0.568", "H 1.823 -2.572 1.082", "H 2.515 1.162 1.495", "H 0.100 1.767 1.869"], "intermediate 5": ["N 1.483 -0.302 0.343", "Si 0.183 -0.135 -0.814", "N -1.142 0.973 -0.576", "N -0.849 -1.498 0.198", "O 0.142 -1.182 -2.122", "Si 0.770 -1.138 -3.639", "F 1.077 1.060 -1.671", "O 1.658 1.657 2.353", "O -1.472 -0.574 2.946", "O -1.076 1.996 2.069", "H 1.596 0.977 1.624", "H 1.543 -1.154 0.898", "H -1.153 1.789 -1.185", "H -2.088 0.602 -0.498", "H -0.344 -2.387 0.248", "H -1.738 -1.708 -0.265", "H 0.218 -0.009 -4.429", "H 0.398 -2.410 -4.306", "H 2.251 -1.030 -3.614", "H 2.409 -0.085 -0.025", "H 2.217 2.361 1.991", "H -2.395 -0.699 3.210", "H -1.400 0.386 2.708", "H -1.076 -1.221 1.171", "H -1.100 1.702 1.119", "H -0.112 2.027 2.264"], "intermediate 6": ["N 1.037 -0.645 -0.978", "Si -0.068 0.431 0.180", "N -1.644 -0.520 -0.410", "N -1.247 1.590 1.244", "O 1.294 1.335 0.720", "Si 2.072 2.662 0.174", "F -0.334 1.485 -1.148", "O -0.264 -3.442 0.790", "O -0.640 -2.681 -1.727", "O 0.027 -0.715 1.469", "H 0.522 -1.450 -1.419", "H 1.440 -0.090 -1.737", "H -2.258 0.069 -0.977", "H -2.202 -0.870 0.374", "H -2.118 1.149 1.554", "H -0.433 -3.292 -0.185", "H 3.218 2.930 1.080", "H 1.191 3.861 0.172", "H 2.602 2.472 -1.203", "H 1.823 -1.043 -0.457", "H -0.761 1.891 2.094", "H -0.142 -2.528 1.128", "H -1.000 -3.101 -2.520", "H -1.511 2.442 0.739", "H 0.794 -0.567 2.038", "H -1.397 -1.372 -0.997"], "saddle 7": ["N -0.741 -1.474 1.539", "Si -0.014 -0.047 0.368", "N 0.411 1.331 -0.909", "N 0.809 -1.259 -0.639", "O 1.192 0.370 1.452", "Si 1.363 1.428 2.691", "F -1.131 0.713 -3.112", "O -1.803 -0.875 -1.232", "O 1.048 -0.783 -3.423", "O -1.327 0.938 0.785", "H -1.492 -2.004 1.085", "H -0.008 -2.151 1.773", "H -0.162 1.229 -1.777", "H 0.249 2.271 -0.540", "H 1.727 -1.481 -0.249", "H 1.392 1.280 -1.197", "H 2.730 1.270 3.242", "H 0.374 1.155 3.765", "H 1.186 2.828 2.227", "H -1.116 -1.134 2.431", "H 0.309 -2.139 -0.751", "H -1.618 -0.288 -2.029", "H -2.648 -0.552 -0.886", "H 0.243 -0.213 -3.482", "H -2.042 0.566 1.317", "H 1.069 -0.978 -2.448"], "saddle 8": ["N 1.590 -0.657 0.473", "Si -0.057 0.162 0.147", "N -1.844 0.870 -0.369", "N -0.056 -0.753 -1.629", "O 0.619 1.539 -0.656", "Si 1.240 2.958 -0.158", "F -3.091 -1.870 0.018", "O -0.944 -1.272 0.767", "O 1.035 -2.986 1.203", "O -0.135 0.979 1.669", "H 1.420 -1.885 0.831", "H 2.080 -0.170 1.225", "H -2.090 1.624 0.277", "H -2.610 0.187 -0.337", "H -0.987 -0.884 -2.036", "H -1.847 1.284 -1.306", "H 2.337 2.787 0.832", "H 1.803 3.654 -1.346", "H 0.212 3.851 0.444", "H 2.223 -0.628 -0.330", "H 0.350 -1.692 -1.568", "H -2.087 -1.635 0.371", "H -0.352 -2.057 0.952", "H 0.494 -0.231 -2.316", "H -0.503 0.428 2.371", "H 1.199 -3.603 0.474"], "saddle 9": ["N 0.666 -1.954 -0.980", "Si 0.789 -0.538 -0.067", "N 0.435 -0.582 1.587", "N -0.046 0.873 -0.916", "O 2.342 -0.023 -0.195", "Si 3.899 -0.246 0.284", "F -1.790 -1.184 0.032", "O -1.329 2.610 0.943", "O -2.957 0.519 1.543", "O -2.403 -0.282 -2.271", "H -0.239 -2.383 -1.148", "H 1.352 -2.162 -1.700", "H -0.511 -0.783 1.896", "H 0.919 0.056 2.216", "H -0.443 1.565 -0.237", "H 0.609 1.383 -1.520", "H 4.738 0.759 -0.409", "H 4.013 -0.064 1.752", "H 4.355 -1.611 -0.076", "H -2.253 -0.744 -1.394", "H -0.797 2.798 1.731", "H -1.965 1.902 1.225", "H -2.542 -0.174 0.943", "H -3.867 0.625 1.228", "H -0.834 0.564 -1.516", "H -2.142 -0.924 -2.948"]}, "run_times": ["search by a learned potential (OrbMol-v2) plus a model of solvation (26 atoms): 966 s on 32 vCPUs (AMD EPYC).", "convergence of saddles, with the descents to their ends, by B3LYP-D4 in C-PCM water, in PySCF, 22 runs (26 atoms): 79 to 918 s each on 8 vCPUs (AMD EPYC, Intel Xeon).", "relaxation of the lowest candidates by B3LYP-D4 in C-PCM water, in PySCF, 10 runs (26 atoms): 55 to 477 s each on 8 vCPUs (AMD EPYC, Intel Xeon).", "vibrations by B3LYP-D4 in C-PCM water, in PySCF, 18 runs (15 to 26 atoms): 116 to 982 s each on 16 vCPUs (AMD EPYC, Intel Xeon).", "def2-TZVPD single points in PySCF, in four functionals in SMD water, and in ωB97M-V also in C-PCM and a vacuum, 28 runs (2 to 26 atoms): 11 to 993 s each on 4 vCPUs (AMD EPYC, Intel Xeon).", "search by a learned potential (OrbMol-v2) plus a model of solvation, 4 runs (11 to 15 atoms): 122 to 238 s each on 16 vCPUs (AMD EPYC).", "relaxation of the lowest candidates by B3LYP-D4 in C-PCM water, in PySCF, 9 runs (2 to 15 atoms): 12 to 290 s each on 4 vCPUs (AMD EPYC, Intel Xeon).", "vibrations by B3LYP-D4 in C-PCM water, in PySCF, 5 runs (2 to 11 atoms): 7 to 154 s each on 4 vCPUs (AMD EPYC, Intel Xeon).", "search by a learned potential (OrbMol-v2) plus a model of solvation, 2 runs (2 to 6 atoms): 11 to 18 s each on 4 vCPUs (AMD EPYC)."]}